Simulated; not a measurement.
{"formula": "TiTa2Mo", "space_group": "P4/mmm", "property": "orbital make-up of the electronic states", "method": {"name": "r²SCAN, with Löwdin's projections of the states", "program": "our DFT code", "known_error": "In our tests on 61 crystals, our DFT code and VASP agreed within 0.05 eV on a centre and 1 point on a share nine times in ten, but another choice of orbitals often changes a share by 10 to 60% of itself, and typically moves a centre by 0.1 eV, or by 0.3 for an early metal's d and 0.7 for a metal's p."}, "notes": ["Our DFT code projects the states on free atoms' orbitals, made orthogonal by Löwdin's method, and our own script averages over energy, so counts and shares are approximate.", "A shell's centre is the mean energy of the middle 80% of its filled states, over all its element's atoms, and its marks are the means around their 10% and 90% points. Its count includes its share of the bonds, so a formally empty shell has one too.", "Energies are from the Fermi level, and states are counted down to −17 eV. A shell may have gaps between its marks, so its centre is a mean and needn't be a level. Weight in a distant band can pull a mark far out, and the centre too.", "Densities of states are of both spins, and are converged to about 5%, except beside narrow peaks and in dips. Those at the Fermi level are averaged over about 0.1 eV, so beside a steep edge they take in its tail.", "The rest of the states lies in shells that aren't named, such as most elements' outer s, or in no orbital, as between the atoms. Most metals' empty p shells aren't projected on, so their neighbours' counts and shares take in part of that weight.", "These states are calculated without spin–orbit coupling, which would split Ta 5d."], "caution": "The crystal's structure or ground state is in some doubt; see the notes after the results.", "values": {"filled_shells": {"Ti 3d": {"electrons_per_atom": 2.9, "centre_eV": -1.19, "lower_mark_eV": -3.2, "upper_mark_eV": -0.2}, "Ta 5d": {"electrons_per_atom": 4.0, "centre_eV": -1.84, "lower_mark_eV": -3.7, "upper_mark_eV": -0.4}, "Mo 4d": {"electrons_per_atom": 5.4, "centre_eV": -2.08, "lower_mark_eV": -3.9, "upper_mark_eV": -0.5}}, "states_at_the_fermi_level_per_eV_per_atom": 1.12, "mean_states_per_eV_per_atom_in_ranges_from_the_fermi_level": {"−1.5 to 0 eV": 1.32, "−0.3 to 0 eV": 1.31, "0 to 0.3 eV": 1.05, "0 to 1.5 eV": 0.64}, "shares_at_the_fermi_level_percent": {"Ta 5d": 38, "Ti 3d": 30, "Mo 4d": 16, "the rest": 15}, "states_at_the_fermi_level_per_eV_per_atom_of_its_element": {"Ti 3d": 1.37, "Ta 5d": 0.86, "Mo 4d": 0.73}}, "structure": {"cell": {"a": 3.228, "c": 6.581}, "sites": [["Ti", "1a", 0, 0, 0], ["Ta", "2h", 0.5, 0.5, 0.2635], ["Mo", "1b", 0, 0, 0.5]], "relaxed_in": "r²SCAN", "starting_structure": "a calculated one from the Alexandria database"}, "ground_state": {"method": "r²SCAN", "program": "our DFT code", "energy_above_hull_meV_per_atom": 63, "magnetic_order": "antiferromagnetic"}, "notes_on_the_results": {"notes": ["Within 1.5 eV of the Fermi level the density of states, per eV and atom and averaged over about 0.1 eV, is highest (1.60) at −0.80 eV. It stays above half of that from −2.12 to +0.42 eV, which reaches beyond those 1.5 eV. Within 1.5 eV of the Fermi level it is lowest (0.39) at +1.00 eV.", "The remaining notes are on the crystal's structure and ground state.", "DFT often gives a metal weak moments that the real one lacks, so this one's may not be real."]}, "run_times": {"this_property": ["Our DFT code, r²SCAN single point with density of states (8 atoms, 8×8×8 k-mesh, 15×15×15 k-mesh for the density of states, spin-polarised): 43 s on 16 vCPUs (Intel Xeon)."]}}